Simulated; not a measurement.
{"formula": "Cs2RbAcBr6", "space_group": "P2_1/c", "property": "electric field gradients and quadrupole couplings", "method": {"name": "r²SCAN+rVV10", "program": "dft", "known_error": "In our tests on 74 crystals, 83 quadrupole couplings of various elements lay typically 10% from the measured ones, and within 25% four times in five, though small ones can be far off."}, "notes": ["The gradients are for atoms at rest. Vzz is the tensor's principal value of largest size. A coupling is the size of eQVzz/h, for the isotope's tabulated quadrupole moment Q (Stone, IAEA, INDC(NDS)-0833, 2021). A site's number counts its element's sites in the structure's order.", "We haven't compared a gradient at Ac with measurement, so the known error doesn't cover it.", "The values leave out spin–orbit coupling.", "The remaining notes are on the crystal's structure and ground state.", "The gap of a halide in r²SCAN+rVV10 is typically 25 to 35% too narrow, by our tests."], "values": {"sites": {"Cs": {"Vzz_1e21_V_per_m2": -2.91, "asymmetry": 0.53, "isotope": "133Cs", "quadrupole_coupling_size_MHz": 0.242, "highest_NQR_line_MHz": 0.05}, "Rb": {"Vzz_1e21_V_per_m2": 1.73, "asymmetry": 0.22, "isotope": "87Rb", "quadrupole_coupling_size_MHz": 5.58, "highest_NQR_line_MHz": 2.81}, "Ac": {"Vzz_1e21_V_per_m2": 2.88, "asymmetry": 0.57}, "Br1": {"Vzz_1e21_V_per_m2": 3.9, "asymmetry": 0.56, "Vzz_axis": "towards a neighbouring Ac", "isotope": "79Br", "quadrupole_coupling_size_MHz": 29.1, "highest_NQR_line_MHz": 15.3}, "Br2": {"Vzz_1e21_V_per_m2": 5.15, "asymmetry": 0.66, "Vzz_axis": "towards a neighbouring Ac", "isotope": "79Br", "quadrupole_coupling_size_MHz": 38.4, "highest_NQR_line_MHz": 20.6}, "Br3": {"Vzz_1e21_V_per_m2": 3.97, "asymmetry": 0.64, "Vzz_axis": "towards a neighbouring Ac", "isotope": "79Br", "quadrupole_coupling_size_MHz": 29.6, "highest_NQR_line_MHz": 15.8}}}, "structure": {"cell": {"a": 8.109, "b": 9.01, "c": 14.179, "beta": 122.64}, "sites": [["Cs", "4e", 0.2124, 0.0849, 0.7489], ["Rb", "2a", 0, 0, 0], ["Ac", "2d", 0.5, 0, 0.5], ["Br", "4e", 0.1426, 0.1748, 0.4508], ["Br", "4e", 0.2713, 0.7116, 0.4387], ["Br", "4e", 0.3779, 0.0419, 0.2597]], "relaxed_in": "r²SCAN+rVV10", "starting_structure": "a calculated one from the Alexandria database"}, "ground_state": {"method": "r²SCAN+rVV10", "program": "dft", "energy_above_hull_meV_per_atom": 54, "magnetic_order": "none"}, "notes_on_the_results": {"notes": ["By Löwdin's projections, Br1's p orbital along the axis of Vzz holds 1.79 electrons, and the two across it 1.83 each on average; Br2's p orbital along the axis of Vzz holds 1.78 electrons, and the two across it 1.84 each on average; Br3's p orbital along the axis of Vzz holds 1.79 electrons, and the two across it 1.83 each on average. These counts move charge from anions to cations, so they compare only between sites with like neighbours, and to about 0.03 electron. In our tests an imbalance of under 0.2 electron followed the gradient poorly."]}, "run_times": {"this_property": ["r²SCAN+rVV10 single point with electric field gradients (20 atoms, 54 k-points): 34 s on 16 vCPUs (Intel Xeon).", "r²SCAN+rVV10 single point (20 atoms, 54 k-points): 34 s on 16 vCPUs (Intel Xeon).", "Together these used 18 vCPU-minutes."]}}